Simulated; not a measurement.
{"formula": "C9H4N2O4Pb", "space_group": "P2_1/c", "property": "refractive index and optical absorption", "method": {"name": "r²SCAN+rVV10 by independent particles, moved to HSE06's gap, without excitons, local fields, phonons or spin–orbit coupling", "program": "dft", "known_error": "In our tests on 54 crystals with direct gaps over 1.2 eV, it missed the refractive index measured below the gap by 3% on average, while Abbe numbers were about a quarter too high, and absorption near the edge was often only half the measured."}, "notes": ["Local fields would lower the index and the absorption most for light polarised perpendicular to its layers. In our tests on four layered semiconductors, that index less the one within the layers was 0.2 to 0.6 too high, so a large birefringence may be half the real one, and a small one many times too small or of the wrong sign. If p, d or f levels of Pb form a band edge, spin–orbit coupling mixes them, which can brighten a weak or forbidden transition, though not one that parity forbids, and can shrink the spread between polarisations.", "The remaining notes are on the crystal's structure and ground state.", "The gap in r²SCAN+rVV10 is typically 20 to 30% too narrow, by our tests."], "caution": "Some of these results are doubtful; see the notes after them.", "structure": {"cell": {"a": 13.052, "b": 9.532, "c": 6.658, "beta": 100.77}, "sites": [["Pb", "4e", 0.1232, 0.1303, 0.1776], ["C", "4e", 0.1018, 0.0239, 0.6944], ["C", "4e", 0.171, 0.7202, 0.2277], ["C", "4e", 0.1912, 0.5773, 0.2378], ["C", "4e", 0.2562, 0.6893, 0.761], ["C", "4e", 0.2944, 0.5246, 0.2864], ["C", "4e", 0.3135, 0.1289, 0.8272], ["C", "4e", 0.3586, 0.742, 0.8006], ["C", "4e", 0.3615, 0.512, 0.799], ["C", "4e", 0.3793, 0.6153, 0.3159], ["O", "4e", 0.0401, 0.0286, 0.8203], ["O", "4e", 0.0923, 0.1003, 0.538], ["O", "4e", 0.2421, 0.1972, 0.8946], ["O", "4e", 0.3974, 0.1819, 0.8017], ["N", "4e", 0.2611, 0.5446, 0.7625], ["N", "4e", 0.4232, 0.6265, 0.8249], ["H", "4e", 0.0918, 0.7605, 0.1937], ["H", "4e", 0.3903, 0.0952, 0.3075], ["H", "4e", 0.4581, 0.5758, 0.3592], ["H", "4e", 0.5014, 0.6305, 0.8153]], "relaxed_in": "r²SCAN+rVV10", "starting_structure": "a measured one from the Crystallography Open Database"}, "values": {"refractive_index_at_long_wavelengths": 1.97, "electronic_permittivity": 3.89, "refractive_index_at_589_nm": 2.04, "refractive_index_at_589_nm_by_polarisation": {"perpendicular to the ab plane": 1.76, "along a": 2.1, "along b": 2.23}, "birefringence_at_long_wavelengths": 0.401, "birefringence_at_589_nm": 0.472, "abbe_number": 19, "onset_of_direct_absorption_at_1_per_μm_eV": 4.05, "onset_above_band_gap_eV": 0.0, "onset_of_direct_absorption_at_10_per_μm_eV": 4.38, "direct_absorption_at_589_nm_per_μm": 0, "efficiency_of_an_ideal_solar_cell_0.5_μm_thick_by_direct_absorption_percent": 0.0}, "ground_state": {"method": "r²SCAN+rVV10", "program": "dft", "energy_above_hull_meV_per_atom": 168, "magnetic_order": "none"}, "notes_on_the_results": {"notes": ["Every transition is moved up by 0.73 eV, which makes the least direct gap 4.05 eV, as in HSE06. That is also its band gap.", "The transition across r²SCAN+rVV10's least direct gap, at Γ, is weak: its Kane energy 2|p|²/m is 0.04 eV, as a mean over polarisations. That is summed over the 2 transitions within about 0.03 eV of the lowest. The first transition at that point whose mean Kane energy is 1 eV or more lies 0.44 eV higher.", "Some polarisation reaches 1 per μm at 4.05 eV, and at 4.35 eV all of them do, a spread of 0.30 eV. The first polarisation lies at 6° from a and the last at 6° from c, 68° apart.", "Up to 11 eV, the mean ε₂, smoothed by 0.1 eV, has peaks of 4.9 at 5.0 eV, 3.4 at 5.9 eV and 2.8 at 7.7 eV.", "Spin–orbit coupling, which is left out, narrows the least direct gap by 0.06 eV, and may move the onsets by as much.", "The onsets share the error of HSE06's gap. In our tests on crystals other than halides to which it gave 4 to 6 eV, HSE06 missed 14 measured band gaps by 0.4 eV on average, nearly always too narrow, and 28 edges of absorption by as much, either way."]}, "run_times": {"this_property": ["HSE06 single point with band energies (80 atoms, 6 k-points, bands at 7 k-points): 34 s on 32 vCPUs (AMD EPYC).", "r²SCAN+rVV10 single point with independent-particle optics (80 atoms, 24 k-points, 12-point k-mesh for the optics, 371 bands, k·p interpolation between the k-points): 74 s on 16 vCPUs (AMD EPYC).", "r²SCAN+rVV10 single point with independent-particle optics (80 atoms, 24 k-points, 1 k-point for the optics, 112 empty bands): 47 s on 16 vCPUs (AMD EPYC).", "Together these used 50 vCPU-minutes."]}}